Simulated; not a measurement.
{"formula": "Li2IrCl6", "space_group": "Pnnm", "property": "refractive index and optical absorption", "method": {"name": "r²SCAN by independent particles, moved to HSE06's gap, without excitons, local fields, phonons or spin–orbit coupling", "program": "dft", "known_error": "We have no test on magnets, and in our tests on 54 other crystals with direct gaps over 1.2 eV, it missed the refractive index measured below the gap by 3% on average."}, "notes": ["Spin–orbit coupling, which is left out, may change the gap and this spectrum.", "The onsets share the error of HSE06's gap. In our one test on a magnet of a 4d or 5d metal HSE06's gap was about 2 eV wider than the measured one, and in 44 magnetic insulators of 3d metals it missed by 0.7 eV on average.", "The remaining notes are on the crystal's structure and ground state.", "The ground state's two gaps alone don't show whether spin–orbit coupling has inverted the bands.", "The magnetic orders were compared without spin–orbit coupling, which is strong on Ir, and can change which is lowest.", "r²SCAN can choose the wrong magnetic order, or give one to a crystal that really has none."], "caution": "Some of these results are doubtful; see the notes after them.", "values": {"refractive_index_at_long_wavelengths": 2.23, "electronic_permittivity": 4.99, "refractive_index_at_589_nm": 1.85, "refractive_index_at_589_nm_by_polarisation": {"along a": 1.47, "along b": 1.96, "along c": 2.07}, "birefringence_at_long_wavelengths": 0.257, "birefringence_at_589_nm": 0.599, "abbe_number": null, "onset_of_direct_absorption_at_1_per_μm_eV": 1.43, "onset_above_band_gap_eV": 0.2, "onset_of_direct_absorption_at_10_per_μm_eV": 1.47, "direct_absorption_at_589_nm_per_μm": 0.043, "efficiency_of_an_ideal_solar_cell_0.5_μm_thick_by_direct_absorption_percent": 21.1}, "structure": {"cell": {"a": 5.855, "b": 6.297, "c": 10.389}, "sites": [["Li", "4e", 0, 0, 0.1701], ["Ir", "2c", 0, 0.5, 0], ["Cl", "4g", 0.2306, 0.193, 0], ["Cl", "8h", 0.2212, 0.661, 0.1573]], "relaxed_in": "r²SCAN", "starting_structure": "a guess, made by putting other elements into another crystal's structure, and relaxing or resizing it with learned potentials"}, "ground_state": {"method": "r²SCAN", "program": "dft", "energy_above_hull_meV_per_atom": 0, "magnetic_order": "ferromagnetic", "kind_of_order_is_decided_in_this_method": false}, "notes_on_the_results": {"notes": ["Every transition is moved up by 1.12 eV, which makes the least direct gap 1.37 eV, as in HSE06. The band gap in HSE06 is 1.22 eV, and without phonons nothing is absorbed between the two.", "The transition across r²SCAN's least direct gap, at Γ, is forbidden or nearly so: its Kane energy 2|p|²/m is under 0.01 eV. No transition at that point up to 3.0 eV higher has a mean Kane energy of 1 eV.", "The polarisations' onsets lie close together: their spread, from where one reaches 1 per μm to where all do, is 0.03 eV.", "Up to 8 eV, the mean ε₂, smoothed by 0.1 eV, has 5 peaks, of which the lowest in energy and the most prominent are 5.7 at 1.6 eV, 3.0 at 2.8 eV, 5.0 at 5.7 eV and 6.1 at 7.2 eV.", "Light of 589 nm lies above the direct gap, so the index there is the real part of a complex one, which we haven't tested and which can change fast with the wavelength. The mean index rises by 1.2049 from 656 to 486 nm, for an Abbe number of 0.7, which doesn't count, since the crystal absorbs at or near those wavelengths.", "Sunlight (AM1.5G) offers 38.9 mA/cm² above the band gap of 1.22 eV, of which a film 500 nm thick on a mirror, with no reflection at its front, absorbs 25.1 by direct transitions. With only the radiative loss of a perfect absorber with that gap, a film's efficiency would be 21.1%. That is as uncertain as the absorption near the edge.", "The shift exceeds the gap that it corrects, so the strength of the absorption near the edge is uncertain. Where that absorption is strong, the index is uncertain too, even at long wavelengths. In a magnet one shift for all transitions is crude, and those within an ion's own shell, which colour many such crystals, are missing. If p, d or f levels of Ir form a band edge, spin–orbit coupling mixes them, which can brighten a weak or forbidden transition, though not one that parity forbids.", "The remaining notes are on the crystal's structure and ground state.", "The magnetic order is undecided, since the lowest states are too close to rank with confidence.", "The gap depends on the order: in r²SCAN and on the same k-points, another state, with opposed spins and no net moment, has a gap that is 0.12 eV wider.", "Without a U, the gap in r²SCAN of a compound with moments on an open d shell can be several times too narrow."]}, "run_times": {"this_property": ["HSE06 single point with band energies (18 atoms, 18 k-points, bands at 8 k-points, spin-polarised): 57 s on 16 vCPUs (Intel Xeon).", "r²SCAN single point with independent-particle optics (18 atoms, 96 k-points, 149 bands, k·p interpolation between the k-points, spin-polarised): 67 s on 16 vCPUs (Intel Xeon).", "r²SCAN single point with independent-particle optics (18 atoms, 96 k-points, 1 k-point for the optics, 33 empty bands, spin-polarised): 39 s on 16 vCPUs (Intel Xeon).", "Together these used 43 vCPU-minutes."]}}